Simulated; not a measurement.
{"formula": "BaEu2PdO5", "space_group": "P4/mbm", "property": "a calculation that gave no result", "of": {"calculation": "the electrons' response", "settings": {"functional": "hse06"}}, "method": {"name": "the electrons' response in HSE06, for the crystal as relaxed in r²SCAN", "program": "dft"}, "notes": ["The remaining notes are on the crystal's structure and ground state.", "r²SCAN puts Eu's filled 4f levels too high, which narrows the gap of a compound of divalent Eu or closes it, and its volume can be 5% too small. It also binds trivalent Eu too weakly, by about 0.6 eV for each Eu atom beyond its usual error, in our test against measurement.", "Beside the open 4f shell of trivalent Ce, Eu or Yb, the gap in r²SCAN usually opens at the 4f levels, and was 4 to 8 times too narrow in our tests on five oxides.", "r²SCAN can choose the wrong magnetic order, or give one to a crystal that really has none."], "caution": "The crystal's structure or ground state is in some doubt; see the notes after the results.", "structure": {"cell": {"a": 6.651, "c": 5.909}, "sites": [["Ba", "2a", 0, 0, 0], ["Eu", "4h", 0.1752, 0.6752, 0.5], ["Pd", "2d", 0, 0.5, 0], ["O", "2b", 0, 0, 0.5], ["O", "8k", 0.358, 0.858, 0.25]], "relaxed_in": "r²SCAN", "starting_structure": "a measured one from the Crystallography Open Database"}, "ground_state": {"method": "r²SCAN", "program": "dft", "energy_above_hull_meV_per_atom": 0, "magnetic_order": "ferromagnetic", "kind_of_order_is_decided_in_this_method": false}, "notes_on_the_results": {"notes": ["The electrons, or their response, did not reach self-consistency.", "The remaining notes are on the crystal's structure and ground state.", "Its Eu has a moment of about 6 μB, which marks it as trivalent, or nearly so. The real trivalent ion has no moment in its ground state, since its orbital moment, which is left out here, cancels its spin. r²SCAN also puts its one empty majority-spin 4f level at or just above the Fermi level, which closes any real gap or makes it far too narrow.", "The magnetic order is undecided, since an order that lay near or below parallel spins in rougher runs has no final run on this structure.", "A distortion to a lower symmetry shifts atoms by up to 0.03 Å, which is averaged out in the structure that is given."]}, "run_times": {"this_calculation": ["HSE06 single point (18 atoms, 36 k-points, spin-polarised): 76 s on 16 vCPUs (AMD EPYC).", "HSE06 DFPT permittivity and Born charges with their ground state, stopped by an error, 2 runs (18 atoms, 36 k-points, spin-polarised): 47 to 50 min each on 32 vCPUs (AMD EPYC).", "Together these used 52 vCPU-hours."]}}